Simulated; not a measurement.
{"formula": "Ga2TeSe2", "space_group": "I4_1md", "property": "point defect", "of": {"defect": "F on Se's site"}, "method": {"name": "HSE06 supercell at one k-point, with the atoms held where r²SCAN+rVV10 left them after a search in PBEsol, and corrected for its size", "program": "VASP 6.6.1, with our DFT code for the band gap and the permittivities, and pydefect 0.10.1 for the correction", "known_error": "Twenty donors' levels were 0.13 eV from measured ones on average, but the eight deeper than 0.1 eV were 0.3 off and the worst 1.2."}, "notes": ["Charges from +1 to −1 were calculated, in a supercell of 50 atoms whose images lie 10.7 Å apart. There, at one mean-value k-point, away from Γ, VASP relaxed twelve defect structures with PBEsol, and then, with r²SCAN+rVV10, the best at each charge that the defect held. A relaxation stops, often at its first step in the second functional, once it is predicted to gain under 4 meV more in the first or 8 meV in the second, and that gain is counted. One that runs out of steps may have up to 50 meV left. The size correction (after Kumagai and Oba) uses a static permittivity of 7.8 to 9.5 by axis.", "Only the nearest neighbours are listed, so longer bonds may be left out.", "The remaining notes are on the crystal's structure and ground state.", "The gap in r²SCAN+rVV10 is typically 20 to 30% too narrow, by our tests.", "With spin–orbit coupling a gap in r²SCAN+rVV10 is usually too narrow, so it needn't be nearer the real one than the gap without."], "caution": "Some of these results are doubtful; see the notes after them.", "values": {"host_band_gap_eV": 2.52, "stable_charges": [1, -1], "transition_levels": [{"charges": "+1/-1", "above_valence_band_eV": 1.37, "below_conduction_band_eV": 1.15}]}, "structure": {"cell": {"a": 7.279, "c": 10.672}, "sites": [["Ga", "8b", 0, 0.2252, 0], ["Te", "4a", 0, 0, 0.5994], ["Se", "8b", 0, 0.2497, 0.2256]], "relaxed_in": "r²SCAN+rVV10", "starting_structure": "a calculated one from the Materials Project"}, "ground_state": {"method": "r²SCAN+rVV10", "program": "our DFT code", "energy_above_hull_meV_per_atom": 0, "magnetic_order": "none"}, "notes_on_the_results": {"notes": ["VASP then ran HSE06 on three of the defect's structures and on the perfect cell, with the atoms held. Those are the states that were stable in r²SCAN or might become so, and the hybrid hasn't tested any other charge. The valence-band top is the perfect cell's highest level, moved by r²SCAN's step from its k-point to the true top, and the gap of 2.5 eV is HSE06's by our DFT code. These values leave out spin–orbit coupling, which narrows the ground state's gap by 0.17 eV.", "As the Fermi level rises through the gap, the defect's charge goes from +1 to −1. (+1/−1) lies 1.37 eV above the valence-band top and 1.15 eV below the conduction-band bottom. It takes more than one electron at once (negative U), and there the charge 0 lies 0.33 eV higher.", "Counting from the valence-band top, the study from r²SCAN+rVV10's energies, in the same gap, has (+1/−1) at 1.23 eV.", "At a charge of +1, it has 2 Ga at 1.96 Å, where Se had 3 Ga at 2.41 to 2.46 Å (of which 1 Ga is now 3.60 Å away), and lies 0.9 Å off the site, and one Ga atom has moved 1.0 Å away from the defect's site. At a charge of −1, it has 2 Ga at 1.89 to 2.19 Å, where Se had 3 Ga at 2.41 to 2.46 Å (of which 1 Ga is now 3.03 Å away), and lies 1.2 Å off the site.", "HSE06 often makes so wide a gap too narrow, by a few tenths of an eV or, in the widest, by over 2 eV, so levels may lie further from one edge or both than is given, and one just inside the true gap may be missed."]}, "run_times": {"this_property": ["Our DFT code, r²SCAN single point, 2 runs (10 atoms): 11 s (75 k-points) and 16 s (5×5×5 k-mesh) on 4 vCPUs (Intel Xeon 6975P-C).", "Our DFT code, r²SCAN single point with band energies, 3 runs (10 atoms, 75 k-points): from 13 s (bands at 4 k-points) to 23 s (bands at 43 k-points) on 4 vCPUs, summing to 56 s.", "Our DFT code, HSE06 single point with band energies (10 atoms, 75 k-points, bands at 1 k-point): 83 s on 16 vCPUs (AMD EPYC).", "Our DFT code, r²SCAN DFPT Γ-point phonons, permittivity and Born charges with their ground state (10 atoms, 75 k-points, further k-points of its own for the field's response): 49 s on 16 vCPUs (AMD EPYC).", "pydefect, finite-size charge corrections, 15 runs: 2 to 3 s each on 4 vCPUs, summing to 41 s.", "Its runs, timed or not, include those on the perfect crystal, and the semilocal search for the defect's structures."]}}